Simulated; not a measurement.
{"formula": "C16H14K2N6O5", "space_group": "C2", "property": "Bader charges", "method": {"name": "r²SCAN+rVV10, with Bader's analysis of the density", "program": "our DFT code", "known_error": "In our tests on over 100 crystals, our DFT code's and VASP's mean charges of an element differed by 0.01 e in the median, and by about 0.3 e at most, in perchlorates, where our DFT code's match a calculation with all the electrons."}, "notes": ["Sites are numbered by element in the order of the structure's list, and are given only where an element's atoms differ by 0.05 e or more.", "A Bader charge is not an oxidation state: in a salt it's usually smaller, and in an alloy it also counts how the atoms share the space.", "Our own script averages the atoms' charges, and gives any maximum of the density on a bond between two like atoms of a non-metal or metalloid to those atoms.", "The remaining notes are on the crystal's structure and ground state.", "The gap in r²SCAN+rVV10 is typically 20 to 30% too narrow, by our tests."], "structure": {"cell": {"a": 11.877, "b": 4.532, "c": 17.212, "beta": 106.69}, "sites": [["K", "4c", 0.1185, -0.0122, 0.9302], ["C", "4c", 0.0072, 0.7116, 0.3872], ["C", "4c", 0.0297, 0.8861, 0.3263], ["C", "4c", 0.0978, 0.5344, 0.4312], ["C", "4c", 0.1403, 0.8798, 0.312], ["C", "4c", 0.1925, 0.9543, 0.1283], ["C", "4c", 0.212, 0.1414, 0.2056], ["C", "4c", 0.2085, 0.5306, 0.4161], ["C", "4c", 0.2326, 0.7027, 0.3564], ["O", "2a", 0, 0.3696, 0], ["O", "4c", 0.1082, 0.7758, 0.1118], ["O", "4c", 0.2365, 0.5003, 0.9119], ["N", "4c", 0.021, 0.1909, 0.228], ["N", "4c", 0.0404, 0.0805, 0.7274], ["N", "4c", 0.1301, 0.0757, 0.2508], ["H", "4c", 0.0485, 0.5034, 0.0409], ["H", "4c", 0.0779, 0.7132, 0.6014], ["H", "4c", 0.0848, 0.3916, 0.4784], ["H", "4c", 0.2024, 0.374, 0.1886], ["H", "4c", 0.1835, 0.1964, 0.6567], ["H", "4c", 0.1987, 0.6042, 0.7557], ["H", "4c", 0.2239, 0.8877, 0.547]], "relaxed_in": "r²SCAN+rVV10", "starting_structure": "a measured one from the Crystallography Open Database"}, "values": {"mean_charges_e": {"K": 0.89, "C": 0.36, "O": -1.3, "N": -0.53, "H": 0.16}, "charges_of_unlike_sites_e": {"C1": -0.02, "C2": 0.44, "C3": -0.03, "C4": 0.41, "C5": 1.79, "C6": 0.32, "C7": -0.04, "C8": -0.01, "N1": -0.09, "N2": -0.63, "N3": -0.87, "H1": 0.63, "H2": 0.06, "H3": 0.04, "H4": 0.11, "H5": 0.1, "H6": 0.09, "H7": 0.06}, "mean_basin_volumes_Å3": {"K": 20.1, "C": 9.5, "O": 18.2, "N": 12.8, "H": 5.7}}, "ground_state": {"method": "r²SCAN+rVV10", "program": "our DFT code", "energy_above_hull_meV_per_atom": 212, "magnetic_order": "none"}, "notes_on_the_results": {"notes": ["The remaining notes are on the crystal's structure and ground state.", "Its volume ends 7% smaller than in the measured structure from which it began. The calculation leaves out thermal and zero-point expansion."]}, "run_times": {"this_property": ["Our DFT code, r²SCAN+rVV10 single point with Bader charges (43 atoms, 120 k-points): 34 s on 16 vCPUs (AMD EPYC)."]}}